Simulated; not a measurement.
{"formula": "MgTiPd4Zn2", "space_group": "P4/mmm", "property": "Bader charges", "method": {"name": "r²SCAN, with Bader's analysis of the density", "program": "our DFT code", "known_error": "In our tests on over 100 crystals, our DFT code's and VASP's mean charges of an element differed by 0.01 e in the median, and by about 0.3 e at most, in perchlorates, where our DFT code's match a calculation with all the electrons."}, "notes": ["Sites are numbered by element in the order of the structure's list, and are given only where an element's atoms differ by 0.05 e or more.", "A Bader charge is not an oxidation state: in a salt it's usually smaller, and in an alloy it also counts how the atoms share the space.", "Our own script averages the atoms' charges, and gives any maximum of the density on a bond between two like atoms of a non-metal or metalloid to those atoms.", "Electrons between the atoms, as in an electride, count as an atom's unless the density has a maximum there."], "values": {"mean_charges_e": {"Mg": 1.6, "Ti": 1.53, "Pd": -0.92, "Zn": 0.28}, "charges_of_unlike_sites_e": {"Zn1": 0.32, "Zn2": 0.23}, "mean_basin_volumes_Å3": {"Mg": 5.2, "Ti": 9.7, "Pd": 19.4, "Zn": 12.4}}, "structure": {"cell": {"a": 4.477, "c": 5.863}, "sites": [["Mg", "1a", 0, 0, 0], ["Ti", "1d", 0.5, 0.5, 0.5], ["Pd", "4i", 0, 0.5, 0.2514], ["Zn", "1b", 0, 0, 0.5], ["Zn", "1c", 0.5, 0.5, 0]], "relaxed_in": "r²SCAN", "starting_structure": "a calculated one from the Open Quantum Materials Database"}, "ground_state": {"method": "r²SCAN", "program": "our DFT code", "energy_above_hull_meV_per_atom": 22, "magnetic_order": "none"}, "run_times": {"this_property": ["Our DFT code, r²SCAN single point with Bader charges (8 atoms, 768 k-points): 27 s on 4 vCPUs (AMD EPYC)."]}}